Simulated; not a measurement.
{"formula": "Ba3Mg2In", "space_group": "Cmmm", "property": "electric field gradients and quadrupole couplings", "method": {"name": "r²SCAN", "program": "dft", "known_error": "In our tests on 74 crystals, 83 quadrupole couplings of various elements lay typically 10% from the measured ones, and within 25% four times in five, though small ones can be far off."}, "notes": ["The gradients are for atoms at rest. Vzz is the tensor's principal value of largest size. A coupling is the size of eQVzz/h, for the isotope's tabulated quadrupole moment Q (Stone, IAEA, INDC(NDS)-0833, 2021). A site's number counts its element's sites in the structure's order.", "Spin–orbit coupling is left out, which can move the gradients at and beside In. In our tests it moved some heavy elements' by next to nothing, and Bi's in Bi₂Se₃ by over half."], "caution": "Some of these results are doubtful; see the notes after them.", "values": {"sites": {"Ba1": {"Vzz_1e21_V_per_m2": 3.95, "asymmetry": 0.99, "isotope": "137Ba", "quadrupole_coupling_size_MHz": 22.6, "highest_NQR_line_MHz": 13.0}, "Ba2": {"Vzz_1e21_V_per_m2": -1.89, "asymmetry": 1.0, "isotope": "137Ba", "quadrupole_coupling_size_MHz": 10.8, "highest_NQR_line_MHz": 6.23}, "Mg": {"Vzz_1e21_V_per_m2": -0.22, "asymmetry": 0.92, "isotope": "25Mg", "quadrupole_coupling_size_MHz": 1.05, "highest_NQR_line_MHz": 0.281}, "In": {"Vzz_1e21_V_per_m2": 4.4, "asymmetry": 0.39, "Vzz_axis": "along c", "isotope": "115In", "quadrupole_coupling_size_MHz": 82.1, "highest_NQR_line_MHz": 13.5}}}, "structure": {"cell": {"a": 6.133, "b": 18.405, "c": 4.321}, "sites": [["Ba", "2a", 0, 0, 0], ["Ba", "4i", 0, 0.3395, 0], ["Mg", "4j", 0, 0.171, 0.5], ["In", "2c", 0.5, 0, 0.5]], "relaxed_in": "r²SCAN", "starting_structure": "a calculated one from the Alexandria database"}, "ground_state": {"method": "r²SCAN", "program": "dft", "energy_above_hull_meV_per_atom": 61, "magnetic_order": "none"}, "notes_on_the_results": {"notes": ["By Löwdin's projections, In's p orbital along the axis of Vzz holds 0.64 electrons, and the two across it 0.81 each on average. These counts move charge from anions to cations, so they compare only between sites with like neighbours, and to about 0.03 electron. In our tests an imbalance of under 0.2 electron followed the gradient poorly.", "At Ba1, Ba2 and Mg, a coarser mesh of k-points may change the gradient by up to a quarter, or by 0.04 × 10²¹ V/m² where it is small.", "Where the asymmetry is near 1, Vzz's sign and axis say little."]}, "run_times": {"this_property": ["r²SCAN single point with electric field gradients, 2 runs (6 atoms): 9 s (768 k-points) and 15 s (1,650 k-points) on 16 vCPUs (AMD EPYC).", "r²SCAN single point (6 atoms, 384 k-points): 19 s on 4 vCPUs (AMD EPYC).", "Together these used 7.7 vCPU-minutes."]}}